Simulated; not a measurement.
{"step": "NiCp2* + O* → Ni(Cp)* + cyclo[CH(O)CHCHCHCH]*", "abbreviations": {"Cp": "cyclopentadienyl, C5H5"}, "face": "Ni(111)", "about": "Part of a network of reactions for the thermal atomic layer deposition of Ni on itself. The slab was cut from the crystal at rev-vdW-DF2's lattice (a = 3.497 Å), and is 6.1 Å thick, with its lowest 50% of atoms held. It's a magnet in rev-vdW-DF2, with up to 0.7 μB on an atom, and the learned potentials that proposed its structures take no spin. In rev-vdW-DF2's tests of this slab with Cl, CO and an adatom, a finer k-mesh than the energies' moved an energy of adsorption by up to 0.01 eV (0.8%), a wider cell (where the site was the same) by 0.007 eV (0.4%), and more held layers by 0.01 eV (0.6%), where the percentages are of those energies' mean size. r²SCAN+rVV10 makes the clean slab a stronger magnet than rev-vdW-DF2 does (0.81 μB an atom against 0.65), and can stand apart on it: counted from CH₄ and H₂, it puts a C atom 0.48 eV higher, against at most 0.13 on the pure metals without spin.", "method": "Plane-wave PAW DFT in our DFT code. rev-vdW-DF2 made the structures and vibrations, from starts that learned potentials proposed, and r²SCAN+rVV10, optB88-vdW and RPBE are single points on those structures. optB88-vdW is close kin to rev-vdW-DF2, so their agreement shows little, and RPBE has no dispersion, so it binds large fragments too weakly. A star marks what is adsorbed. Each fragment is alone in its cell on a clean face, where a film that grows is crowded and rough. Energies are electronic, with no zero-point energy unless they say so. The slab is Ni100, with its lowest 50 atoms held, in a cell of 1.32 nm² by 25 Å, with a dipole correction. Its k-mesh is 2×2 shifted for structures and 2×2 shifted for energies, which are extrapolated from a Gaussian smearing of 0.2 eV. Each energy had a search for lower electronic states. rev-vdW-DF2's also tested for a magnet, and the other methods have spin only where it found one. Wavenumbers are with the slab held still, so by the reduced mass the stretch of a bond to one of its atoms is too low, by up to about half where that atom is much the lighter. Reactants and products are each at their lowest found, and apart, from runs that aren't among those timed here. For a metal complex that any cycle doses, a whole silane, H2, O2, O3 and N2O, that is only among the forms in which it lands from the gas. Atoms count as bonded within 1.22 times the sum of their covalent radii plus 0.1 Å, and hollows of different stacking aren't told apart.", "search": "The learned potential PET-MAD began 64 scans, and refined the lowest. Another learned potential climbed from 32 copies of the lowest tops. DFT tried 4 of the lowest paths, and a lower one may exist. Moves between sites and conformers are taken to be faster than the step. One calculator jumped between all these structures, which is the likely cause of any warning on its trajectory's energy.", "known_errors": ["Against 15 barriers of small molecules on Ru, Rh, Ir and NiAl, derived from measurements (three are those of functionals that match molecular beams, one of them RPBE), the mean absolute error was 0.41 eV (46% of the mean size) in rev-vdW-DF2, 0.50 (55%) in r²SCAN+rVV10, 0.35 (39%) in optB88-vdW and 0.16 (18%) in RPBE. On average rev-vdW-DF2 put the 7 from the gas 0.56 eV (77%) too low, the 5 splittings on the surface 0.29 eV (31%) too low and the 3 recombinations 0.28 eV (22%) too high. In rev-vdW-DF2, 29 differences between them of over 0.2 eV (0.87 on average) were 58% off, and 86% had the right sign. So rev-vdW-DF2 missed our pass mark (0.2 eV and 25%, with differences under 50% off and 85% right in sign). RPBE met it. Trends between faces are barely tested. No measured case had a halogen, a precursor or a large ligand, or was on Mo or a silicide.", "In all 26 whole reactions that were checked against tabulated enthalpies (of metal halides, carbonyls and RuO₄), all four methods put the way from the gaseous precursor to the film too far uphill, by a mean 1.6 to 1.9 eV a molecule (47% to 57% of the mean size). Their spread doesn't show this error, and how it's shared among the steps is unknown.", "A random 162 steps were searched again on PET-MAD alone, about three times as hard and from another seed. In rev-vdW-DF2 its top was over 0.1 eV lower (about 14% of a typical barrier) in 24, and that much higher in 11. Only 10 of the lower ones were converged saddles that lead to the products, and those were at most 0.5 eV lower.", "As a test of the program alone, VASP made r²SCAN+rVV10 single points on the same structures for 1099 steps of smaller fragments without spin. Its barriers differed from our DFT code's by a mean 0.004 eV (0.6% of their mean size), and by at most 0.03."], "outcome": "On the lowest proposed path DFT couldn't converge this step's saddle, so the barrier is only an estimate, which may be too high or too low. The top is no stationary point: DFT relaxed it with its reacting coordinates held where PET-MAD's path was highest, and with springs on any other bond within the adsorbate that was about to part. Its distances from the slab were held too, as a first relaxation slid away from that point or was otherwise unsound. ", "reaction_energy_eV": {"rev-vdW-DF2": -0.73, "r²SCAN+rVV10": -0.73, "optB88-vdW": -0.79, "RPBE": -0.46, "range": "0.33 eV, 49% of their mean size (0.06 eV without RPBE)", "signs": "agree"}, "in_rev-vdW-DF2": {"apart": {"NiCp2*": "C to 1 Ni (×5)", "O*": "O to 3 Ni", "Ni(Cp)*": "Ni to 3 Ni", "cyclo[CH(O)CHCHCHCH]*": "O to 2 Ni; C to 1 Ni (×4)"}, "at_the_top": {"bonds_to_the_slab_Å": {"C12–Ni(s)": [2.12], "C14–Ni(s)": [2.09], "C16–Ni(s)": [1.98], "C18–Ni(s)": [2.05], "C20–Ni(s)": [2.16], "O22–Ni(s)": [1.81, 1.82, 1.85]}, "own_bonds_Å": {"Ni1–C2": 2.16, "Ni1–C4": 2.15, "C2–C4": 1.43, "Ni1–C6": 2.06, "C4–C6": 1.44, "Ni1–C8": 2.03, "C6–C8": 1.43, "Ni1–C10": 2.08, "C2–C10": 1.43, "C8–C10": 1.44, "Ni1–C12": 2.06, "Ni1–C14": 2.28, "C12–C14": 1.47, "C14–C16": 1.48, "C16–C18": 1.48, "C12–C20": 1.48, "C18–C20": 1.44}, "bader_charge_e": -0.95, "bader_charges_e": {"Ni1": 0.6, "C2": -0.1, "C4": -0.1, "C6": -0.12, "C8": -0.12, "C10": -0.11, "C12": -0.23, "C14": -0.19, "C16": -0.11, "C18": -0.12, "C20": -0.16, "O22": -0.89}, "work_function_eV": {"clean": 5.34, "with_it": 4.33}, "d_band_centre_of_the_bonded_atoms_when_clean_eV": -1.46, "moment_of_the_cell_μB": {"clean": 64.57, "with_it": 61.82}, "largest_move_of_a_slab_atom_Å": 0.15, "wavenumbers_cm-1": "20 29 37 57 67 80 89 116 141 218 255 275 286 348 383 388 422 484 496 516 560 579 717 745 756 762 770 776 781 790 803 805 831 855 864 867 908 920 962 987 993 995 1019 1030 1034 1103 1200 1238 1243 1253 1310 1311 1312 1323 1398 1405 3042 3067 3072 3078 3107 3131 3132 3144 3146 3156"}}, "notes": ["NiCp2* is taken as it lands from the gas, with no full bond from its Ni to the slab. A form with one may be much lower, and may be the one in which it lands on another face.", "Whatever has over nine atoms other than H is in a wider cell than the rest. Each energy is taken against its own cell's clean slab."], "doubts": ["Some of these results are doubtful; see the notes after them."], "notes_on_the_results": {"doubts": ["The top had the program's warning on its electronic state: changed order, unconfirmed state."]}, "run_times": ["a search for a fragment's poses with the learned potential PET-MAD (121 atoms): 1,142 s on 16 vCPUs (Intel Xeon).", "a search for a step's saddles with the learned potential PET-MAD (122 atoms): 12,663 s on 16 vCPUs (Intel Xeon).", "rev-vdW-DF2 search for a saddle and its ends in our DFT code, with the learned potential PET-MAD choosing the steps (122 atoms): 32,665 s on 16 vCPUs (Intel Xeon).", "rev-vdW-DF2 relaxation of a slab in our DFT code (100 atoms): 535 s on 16 vCPUs (Intel Xeon).", "rev-vdW-DF2 single point on a slab in our DFT code, with a search for lower electronic states, 3 runs (100 to 122 atoms): 339 to 4,176 s each on 16 vCPUs (AMD EPYC, Intel Xeon).", "r²SCAN+rVV10 single point on a slab in our DFT code, with a search for lower electronic states, 2 runs (100 to 122 atoms): 732 to 1,076 s each on 16 vCPUs (AMD EPYC, Intel Xeon).", "optB88-vdW single point on a slab in our DFT code, with a search for lower electronic states, 2 runs (100 to 122 atoms): 526 to 1,533 s each on 16 vCPUs (Intel Xeon).", "RPBE single point on a slab in our DFT code, with a search for lower electronic states, 2 runs (100 to 122 atoms): 388 to 389 s each on 16 vCPUs (AMD EPYC, Intel Xeon).", "searches for saddles and their ends with a learned potential, and not DFT (122 atoms): 22 s on one shared H100.", "rev-vdW-DF2 relaxation of a held top in our DFT code, with the learned potential PET-MAD choosing the steps (122 atoms): 1,179 s on 16 vCPUs (AMD EPYC).", "rev-vdW-DF2 force constants of an adsorbate by finite differences in our DFT code, 4 runs (122 atoms): 1,327 to 2,991 s each on 16 vCPUs (AMD EPYC, Intel Xeon)."]}